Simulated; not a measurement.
{"formula": "Cs3CrO4", "space_group": "C2", "property": "magnetic ordering temperature, exchange couplings and magnons", "method": {"name": "r²SCAN+U (U = 1 eV on Cr) fit to collinear orders' energies, with a classical Monte Carlo", "program": "The DFT code and UppASD 6.0.2", "known_error": "On oxides and fluorides with a U it was mostly too low, and came within a quarter of the measured ordering temperature for 7 of 9 in our first test but only 1 of 11 in a second, where it gave 0.1 to 2 times the measured one, and it was far too high for a ferromagnetic iodide."}, "notes": ["These values belong to the calculated collinear order, which may well not be the real one, and another order would have others.", "The couplings are from the energies of collinear orders, with the relaxed crystal held. 18 runs were made, in cells of up to 32 atoms. The k-meshes have 32 to 63 points.", "The model leaves out anisotropy, which can hold a collinear order against a small gain.", "The Curie–Weiss temperature is much rougher than an ordering temperature, and can have the wrong sign where couplings compete.", "A coupling's neighbours are the number of such pairs that an atom of its first site has, on average.", "With the same couplings, quantum spins S would have mean-field and Curie–Weiss temperatures (S + 1)/S times as large as these classical ones.", "With a U the couplings and magnons may still be too strong. Classical spins order too low, which can hide that in the temperature.", "The remaining notes are on the crystal's structure and ground state.", "r²SCAN+U can choose the wrong magnetic order, or give one to a crystal that really has none.", "With a U, an order of the d orbitals can distort a crystal far more than it really does."], "caution": "The crystal's structure or ground state is in some doubt; see the notes after the results.", "values": {"curie_temperature_K": null, "mean_field_temperature_K": null, "curie_weiss_temperature_K": 2.1, "model_keeps_the_order": false, "magnon_bandwidth_meV": null, "mean_spins_with_what_they_induce_μB": {"Cr": 1.0}, "chief_couplings": [{"pair": "Cr–Cr", "distance_Å": 6.33, "neighbours": 2, "J_meV": 0.21}, {"pair": "Cr–Cr", "distance_Å": 6.39, "neighbours": 4, "J_meV": 0.05}, {"pair": "Cr–Cr", "distance_Å": 6.43, "neighbours": 4, "J_meV": -0.01}, {"pair": "Cr–Cr", "distance_Å": 6.74, "neighbours": 2, "J_meV": 0.0}, {"pair": "Cr–Cr", "distance_Å": 8.87, "neighbours": 2, "J_meV": -0.03}]}, "structure": {"cell": {"a": 10.853, "b": 6.745, "c": 6.333, "beta": 125.19}, "sites": [["Cs", "2a", 0, 0, 0], ["Cs", "4c", 0.239, 0.4921, 0.244], ["Cr", "2b", 0, 0.5378, 0.5], ["O", "4c", 0.0036, 0.6841, 0.7234], ["O", "4c", 0.1607, 0.4003, 0.6439]], "relaxed_in": "r²SCAN+U (U = 1 eV on Cr)", "starting_structure": "a calculated one from the Alexandria database"}, "ground_state": {"method": "r²SCAN+U", "program": "dft", "energy_above_hull_meV_per_atom": 33, "magnetic_order": "ferromagnetic", "kind_of_order_is_decided_in_this_method": false}, "notes_on_the_results": {"notes": ["They are fitted to E = −Σ J e·e over pairs of unit vectors, so a positive J favours parallel spins. There are 6 couplings, out to 9.3 Å, which take in those of longer bonds. Of the couplings, 1 is too small to tell from none, and taken as none. The fit misses the energies by 0.00 meV per spin, where those energies span 0.58 meV per spin.", "All of one atom's couplings add up to: Cr +0.53 meV.", "Cooled in UppASD, the model ends in a spiral with a period of about 30 Å, 0.01 meV per spin below this order. That gain is 4.2% of the cooled state's energy. In that state the Cr–Cr pairs at 6.39 Å that are parallel in this order have a mean cosine of +0.71, and the Cr–Cr pairs at 8.87 Å that are parallel in this order have a mean cosine of −0.23.", "In a classical Monte Carlo (UppASD) the cooled state orders at 1.1 K, against 2.1 K in mean field. Since that state isn't the collinear order that was calculated, neither of its temperatures is given as a value.", "The remaining notes are on the crystal's structure and ground state.", "The crystal's relaxation began in space group Imm2 with 8 atoms in the primitive cell, and didn't keep that symmetry.", "The crystal lies 33 meV per atom above another structure of this formula, one built by analogy with a form of Cs₃VO₄, in space group Pnma.", "The magnetic order is undecided, since the lowest states are too close to rank with confidence.", "The gap depends on the order: in r²SCAN+U and on the same k-points, another state, with opposed spins and no net moment, has a gap that is 0.09 eV wider.", "In our tests on oxides of tetravalent or pentavalent Cr, so narrow a gap in r²SCAN with a U was typically a quarter of HSE06's. So it may be several times too narrow, though the only one that we could set against measurement was too wide."]}, "run_times": {"this_property": ["r²SCAN+U single point, 18 runs (spin-polarised): from 9 s (16 atoms, 63 k-points) to 55 s (32 atoms, 32 k-points) on 16 vCPUs, summing to 8.2 min.", "UppASD, classical Heisenberg Monte Carlo temperature scan with the model's ground state (1 spin and 7 couplings per cell, supercells of some thousands of spins): 32 s on 16 vCPUs (Intel Xeon).", "Together these used 2.3 vCPU-hours."]}}